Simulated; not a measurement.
{"formula": "Rb2Na12Te7", "space_group": "P-6", "property": "orbital make-up of the electronic states", "method": {"name": "r²SCAN+rVV10, with Löwdin's projections of the states", "program": "our DFT code", "known_error": "In our tests on 61 crystals, our DFT code and VASP agreed within 0.05 eV on a centre and 1 point on a share nine times in ten, but another choice of orbitals often changes a share by 10 to 60% of itself, and typically moves a centre by 0.1 eV, or by 0.3 for an early metal's d and 0.7 for a metal's p."}, "notes": ["Our DFT code projects the states on free atoms' orbitals, made orthogonal by Löwdin's method, and our own script averages over energy, so counts and shares are approximate.", "A shell's centre is the mean energy of the middle 80% of its filled states, over all its element's atoms, and its marks are the means around their 10% and 90% points. Its count includes its share of the bonds, so a formally empty shell has one too.", "Energies are from the valence-band top, and states are counted down to −17 eV. A shell may have gaps between its marks, so its centre is a mean and needn't be a level. Weight in a distant band can pull a mark far out, and the centre too.", "The shares of the highest filled and the lowest empty state are means over any states that are degenerate with them. Those within 0.3 eV can differ, since a flatter band nearby can outweigh that state.", "These states are calculated without spin–orbit coupling, which would split Rb 4p and Te 5p.", "The remaining notes are on the crystal's structure and ground state.", "The gap in r²SCAN+rVV10 is typically 20 to 30% too narrow, by our tests.", "With spin–orbit coupling a gap in r²SCAN+rVV10 is usually too narrow, so it needn't be nearer the real one than the gap without."], "caution": "Some of these results are doubtful; see the notes after them.", "values": {"filled_shells": {"Rb 4p": {"electrons_per_atom": 6.0, "centre_eV": -11.01, "lower_mark_eV": -11.2, "upper_mark_eV": -10.8}, "Te 5s": {"electrons_per_atom": 1.8, "centre_eV": -9.39, "lower_mark_eV": -9.6, "upper_mark_eV": -9.2}, "Te 5p": {"electrons_per_atom": 5.3, "centre_eV": -0.93, "lower_mark_eV": -1.8, "upper_mark_eV": -0.2}}, "shares_within_0.3_eV_of_the_valence_band_top_percent": {"Te 5p": 97, "the rest": 3}, "shares_within_0.3_eV_of_the_conduction_band_bottom_percent": {"Te 5s": 28, "Te 5p": 6, "the rest": 66}, "shares_of_the_highest_filled_state_percent": {"Te 5p": 99, "the rest": 1}, "shares_of_the_lowest_empty_state_percent": {"Te 5s": 30, "the rest": 69}}, "structure": {"cell": {"a": 12.462, "c": 4.855}, "sites": [["Rb", "1a", 0, 0, 0], ["Rb", "1d", "1/3", "2/3", 0.5], ["Na", "3j", 0.096, 0.3921, 0], ["Na", "3j", 0.3891, 0.2136, 0], ["Na", "3k", 0.0541, 0.7687, 0.5], ["Na", "3k", 0.5477, 0.1167, 0.5], ["Te", "1e", "2/3", "1/3", 0], ["Te", "3j", 0.0797, 0.6305, 0], ["Te", "3k", 0.2595, 0.0451, 0.5]], "relaxed_in": "r²SCAN+rVV10", "starting_structure": "a calculated one from the Alexandria database"}, "ground_state": {"method": "r²SCAN+rVV10", "program": "our DFT code", "energy_above_hull_meV_per_atom": 2, "magnetic_order": "none"}, "notes_on_the_results": {"notes": ["The highest energy at which Rb 4p holds most of the states is −10.77 eV, and the next band begins 1.00 eV above that.", "The rest of the states lies in shells that aren't named, such as most elements' outer s, or in no orbital, as between the atoms. At the conduction-band bottom it is so large that the named shells are a poor description. Most metals' empty p shells aren't projected on, so their neighbours' counts and shares take in part of that weight."]}, "run_times": {"this_property": ["Our DFT code, r²SCAN+rVV10 single point with density of states (21 atoms, 45 k-points, 432-point k-mesh for the density of states): 3.1 min on 16 vCPUs (Intel Xeon)."]}}